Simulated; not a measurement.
{"formula": "SrTiO3", "space_group": "P4mm", "property": "Raman spectrum", "method": {"name": "harmonic modes at Γ, from force constants, Born charges and Raman tensors by perturbation theory in r²SCAN, with Placzek's formula for a powder's areas at 532 nm and 300 K, off resonance", "program": "The DFT code, with our own scripts for the modes, their symmetries and their areas", "known_error": "In our tests on 40 insulators, half of 110 measured Raman lines were met within 1.4%, and nine in ten within 7%."}, "notes": ["Strongest means of largest area. Widths aren't calculated, and a narrow line may stand taller.", "A mode whose frequency is imaginary or zero has no Raman strength.", "Only a few kinds of bond are examined in naming a mode's motion, so it may also stretch others.", "A negative frequency is an imaginary one.", "The remaining notes are on the crystal's structure and ground state.", "The gap in r²SCAN is typically 20 to 30% too narrow, by our tests."], "caution": "Some of these results are doubtful; see the notes after them.", "values": {"lines_allowed_by_symmetry": 8, "strongest_line_cm-1": null, "strongest_line_percent_of_area": null, "strongest_line_efficiency_1e-9_per_cm_per_sr": null, "total_efficiency_1e-9_per_cm_per_sr": null, "lines": [{"frequency_cm-1": -51, "symmetry": "E", "area_percent_of_strongest": null, "kinetic_energy_and_motion": "O 69%, Ti 25%; stretches Ti–O"}, {"frequency_cm-1": 124, "symmetry": "A1", "area_percent_of_strongest": null, "kinetic_energy_and_motion": "O 64%, Sr 36%"}, {"frequency_cm-1": 163, "symmetry": "E", "area_percent_of_strongest": null, "kinetic_energy_and_motion": "Ti 48%, Sr 46%"}, {"frequency_cm-1": 199, "symmetry": "A1", "area_percent_of_strongest": null, "kinetic_energy_and_motion": "Ti 74%, Sr 17%; stretches Ti–O"}, {"frequency_cm-1": 253, "symmetry": "B1", "area_percent_of_strongest": null, "kinetic_energy_and_motion": "O 100%"}, {"frequency_cm-1": 253, "symmetry": "E", "area_percent_of_strongest": null, "kinetic_energy_and_motion": "O 100%"}, {"frequency_cm-1": 536, "symmetry": "E", "area_percent_of_strongest": null, "kinetic_energy_and_motion": "O 100%; stretches Ti–O"}, {"frequency_cm-1": 549, "symmetry": "A1", "area_percent_of_strongest": null, "kinetic_energy_and_motion": "O 100%; stretches Ti–O"}], "optical_modes_by_where_symmetry_allows_them": {"Raman": "B1", "Raman and infrared": "3A1 + 4E"}, "mean_electronic_permittivity": 5.53}, "measured": ["The measured highest infrared-active phonon that isn't an LO mode is 546 cm⁻¹, at room temperature, by infrared reflectivity, on a bulk crystal, for the crystal whose published structure has space group Pm-3m (Xu et al., Nature Communications, 2024).", "A measured frequency includes anharmonicity, which a harmonic one leaves out, and a mode that the measurement doesn't see can lie higher.", "Measured on SrTiO3 (perovskite, Pm-3m): electronic permittivity 5.2.", "Measured on SrTiO3 (Pm-3m): electronic permittivity 6.2 (from n squared)."], "structure": {"cell": {"a": 3.904, "c": 3.922}, "sites": [["Sr", "1a", 0, 0, 0], ["Ti", "1b", 0.5, 0.5, 0.4965], ["O", "1b", 0.5, 0.5, 0.0161], ["O", "2c", 0.5, 0, 0.516]], "relaxed_in": "r²SCAN", "starting_structure": "a calculated one from the Open Quantum Materials Database"}, "ground_state": {"method": "r²SCAN", "program": "dft", "energy_above_hull_meV_per_atom": 0, "magnetic_order": "none"}, "notes_on_the_results": {"notes": ["By the unsettled areas, the line of largest area above 50 cm⁻¹, at 199 cm⁻¹ and of symmetry A1, has an efficiency of 1625 × 10⁻⁹ per cm and steradian, and 43% of the area of all the transverse lines above 50 cm⁻¹. Together, they have 3788 × 10⁻⁹ per cm and steradian.", "The line at 124 cm⁻¹ is 99% as strong as the strongest, so a small error could make them change places.", "No strongest line or area counts as a value, since the lowest mode, which came out slightly imaginary, may really be among the lines.", "In the vibration at 199 cm⁻¹, with the largest move of an atom taken as 0.1 Å, the first-order changes of length include −0.13 to +0.13 Å for Ti–O (1.88 to 2.04 Å long, and changing most at 1.88).", "With a least direct gap of only 2.72 eV in r²SCAN, the Raman strengths are rough, and in our test a gap of 1.2 eV gave ZnO the wrong strongest line. They grow fast as a gap narrows, so any error in the gap shows in them, and a laser of 2.33 eV that is near the real gap, or above it, gives other strengths, by resonance.", "The lowest frequency is too near zero to tell whether the crystal would distort, since for such a vibration a real one under 55 cm⁻¹ can't be told from an imaginary one.", "Polar modes are given at their transverse frequencies, with only the Raman area that is scattered within about 15 cm⁻¹ of those. Their longitudinal and oblique waves scatter at other frequencies, up to 781 cm⁻¹, and are left out of the lines, the total and the shares.", "Its harmonic spectrum, by frozen waves, has a mode of 56i cm⁻¹ at A, so the crystal may distort at 0 K, and all of this is for the undistorted structure."]}, "run_times": {"this_property": ["r²SCAN DFPT Γ-point phonons, permittivity and Born charges with their ground state (5 atoms, 250 k-points, further k-points of its own for the field's response): 21 s on 4 vCPUs (AMD EPYC).", "r²SCAN DFPT Raman tensors and χ⁽²⁾ with their ground state (5 atoms, 6×6×6 k-mesh, further k-points of its own for the field's response): 27 s on 16 vCPUs (AMD EPYC).", "Together these used 8.6 vCPU-minutes."]}}